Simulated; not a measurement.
{"formula": "NaCuHfSe3", "space_group": "Pnma", "property": "elastic stiffness", "method": {"name": "r²SCAN, from the stresses under strains of about 1% with the atoms relaxed, at 0 K", "program": "dft", "known_error": "In our tests of r²SCAN on semiconductors and insulators without moments, the bulk modulus was typically 6% from the measured one (167 crystals), and the shear modulus 4%, mostly too high (57)."}, "notes": ["The constants are the independent ones, in Voigt's notation, with x along a and y in the plane of a and b.", "The first three moduli are a polycrystal's, as Hill's means of Reuss's and Voigt's bounds, and they give the sound speeds and the Debye temperature. The hydrostatic bulk modulus is a single crystal's, in the limit of zero pressure. The minimum conductivity is Cahill's estimate of what vibrations alone would carry in the same solid fully disordered, at high temperature, and isn't the crystal's.", "An elastically stable crystal can still have unstable vibrations.", "The values leave out spin–orbit coupling.", "The remaining notes are on the crystal's structure and ground state.", "r²SCAN puts Cu's and Ag's filled d levels too high, so such a compound's gap is typically 0.6 to 1.1 eV too narrow, and can close."], "caution": "Some of these results are doubtful; see the notes after them.", "values": {"bulk_modulus_GPa": 38.9, "shear_modulus_GPa": 18.5, "young_modulus_GPa": 47.9, "poisson_ratio": 0.29, "elastically_stable": true, "elastic_constants_GPa": {"C11": 44.9, "C12": 15.7, "C13": 17.8, "C22": 118, "C23": 26.0, "C33": 103, "C44": 27.9, "C55": 5.1, "C66": 15.2}, "density_g_per_cm3": 6.24, "hydrostatic_bulk_modulus_GPa": 35.0, "bulk_modulus_bounds_GPa": [35.0, 42.8], "shear_modulus_bounds_GPa": [13.6, 23.4], "universal_anisotropy_index": 3.8, "bulk_over_shear_modulus": 2.1, "young_moduli_along_x_y_z_GPa": [40.7, 109, 92.1], "linear_compressibilities_along_x_y_z_per_TPa": [18.5, 4.83, 5.32], "longitudinal_sound_speed_km_per_s": 3.19, "transverse_sound_speed_km_per_s": 1.72, "mean_sound_speed_km_per_s": 1.92, "debye_temperature_K": 203, "minimum_lattice_thermal_conductivity_W_per_m_K": 0.47}, "structure": {"cell": {"a": 13.584, "b": 3.828, "c": 10.272}, "sites": [["Na", "4c", 0.2273, 0.25, 0.0441], ["Cu", "4c", 0.4928, 0.25, 0.5897], ["Hf", "4c", 0.0097, 0.25, 0.3222], ["Se", "4c", 0.1025, 0.25, 0.5636], ["Se", "4c", 0.3641, 0.25, 0.7529], ["Se", "4c", 0.3951, 0.25, 0.3803]], "relaxed_in": "r²SCAN", "starting_structure": "a measured one from the Crystallography Open Database"}, "ground_state": {"method": "r²SCAN", "program": "dft", "energy_above_hull_meV_per_atom": 0, "magnetic_order": "none"}, "notes_on_the_results": {"notes": ["The crystal is so anisotropic that its polycrystal's shear modulus, and what follows from that, is only a rough guide."]}, "run_times": {"this_property": ["r²SCAN relaxation in a fixed cell for the elastic constants, 6 runs (24 atoms, 96 k-points): from 5 s (5 steps) to 6 s (6 steps) on one H100 GPU, summing to 32 s.", "r²SCAN relaxation in a fixed cell for the elastic constants (24 atoms, 96 k-points, 2 steps): 21 s on 16 vCPUs (AMD EPYC).", "r²SCAN single point for the elastic constants (24 atoms, 96 k-points): 53 s on 4 vCPUs (Intel Xeon 6975P-C).", "Together these used 9.1 vCPU-minutes and 32 s of an H100."]}}